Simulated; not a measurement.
{"formula": "Pb2CeS4", "space_group": "Pbam", "property": "relaxed structure and formation energy", "method": {"name": "r²SCAN+rVV10", "program": "dft", "known_error": "On compounds with a large volume per atom in our tests, it missed measured formation enthalpies by 0.06 eV per atom and volumes by 1.7% on average. Its competing phases and elements may have used any of our builds. Put on one zero, their energies agreed within 0.13 meV per atom in nine of ten, but about one magnetic run in fifty ended in another state."}, "notes": ["The values with spin–orbit coupling rest on a further run, with no atom moved. All the others leave it out. In our tests on four compounds of Pb, formation energies lay 0.12 eV per atom below measured enthalpies on average without the coupling, and 0.03 below with it.", "The hull is built from a list of measured and predicted phases of these elements, in the same method. Most of those were relaxed by a learned potential and then loosely by DFT, which in a few left the potential's cell as it was.", "Without spin–orbit coupling, which lowers free atoms of Tl, Pb, Bi and Po, the cohesive energy is too high.", "A label such as S1 counts that element's sites, in the structure's order.", "The formation energy is relative to fcc Pb, fcc Ce and orthorhombic S₈.", "Our list of phases has no other structure of this formula, so none was compared.", "r²SCAN leaves the 4f electron of trivalent Ce at the Fermi level, which can make an insulator a metal. A partly filled 4f shell has several states in r²SCAN, and a calculation can end in one that is up to 0.1 eV per atom above the lowest.", "With spin–orbit coupling a gap in r²SCAN+rVV10 is usually too narrow, so it needn't be nearer the real one than the gap without."], "caution": "Some of these results are doubtful; see the notes after them.", "values": {"formation_energy_eV_per_atom": -1.22, "energy_above_hull_meV_per_atom": 50, "cohesive_energy_eV_per_atom": 4.49, "band_gap_eV": 0.72, "gap_is_direct": false, "least_direct_gap_eV": 0.76, "density_g_per_cm3": 6.1, "volume_Å3_per_atom": 26.53, "magnetic_order": "none", "formation_energy_with_spin_orbit_eV_per_atom": -1.151, "band_gap_with_spin_orbit_eV": 0.61, "least_direct_gap_with_spin_orbit_eV": 0.61, "dimensions_of_bonding": 3, "is_polar": false, "nearest_neighbours_Å": {"Ce–S": 2.7, "Pb–S": 2.86}, "neighbours": {"Pb": "6 S at 2.86 to 3.11 Å [PbS₆ trigonal prism; 1 more S at 3.65 Å]", "Ce": "6 S (2 at 2.70 and 4 at 2.75 Å) [CeS₆ octahedron, angles 82 to 98°]", "S1": "2 Ce at 2.75 Å and 2 Pb at 2.89 and 3.11 Å", "S2": "1 Ce at 2.70 Å and 4 Pb (2 at 2.86 and 2 at 3.07 Å)"}, "lowest_mixture_of_other_formulas": [{"formula": "PbS", "space_group": "Fm-3m", "share_of_atoms": 0.571, "formation_energy_eV_per_atom": -0.671, "structure_is_from": "the Materials Project"}, {"formula": "CeS2", "space_group": "P2_1/c", "share_of_atoms": 0.429, "formation_energy_eV_per_atom": -2.07, "structure_is_from": "the Materials Project"}], "energy_above_that_mixture_meV_per_atom": 50}, "structure": {"cell": {"a": 7.269, "b": 12.318, "c": 4.148}, "sites": [["Pb", "4g", 0.1025, 0.3262, 0], ["Ce", "2b", 0, 0, 0.5], ["S", "4g", 0.2389, 0.0413, 0], ["S", "4h", 0.1316, 0.795, 0.5]], "relaxed_in": "r²SCAN+rVV10", "before_relaxation": {"source": "a calculated one from the Alexandria database", "space_group": "Pbam", "cell": {"a": 7.307, "b": 12.745, "c": 4.171}, "sites": [["Pb", "4g", 0.1121, 0.3305, 0], ["Ce", "2b", 0, 0, 0.5], ["S", "4g", 0.2388, 0.038, 0], ["S", "4h", 0.1272, 0.7992, 0.5]]}}, "notes_on_the_results": {"notes": ["DFT reaches this structure both by itself and after a learned potential has taken the relaxation's first steps. No distortion of lower symmetry was looked for, except any that an order of spins or orbitals brings, so the crystal may be unstable against one.", "Through its 6 S, Pb shares edges with 5 Pb and 2 Ce, and corners with 4 Pb (Pb–S–Pb 158°) and 4 Ce. Through its 6 S, Ce shares edges with 4 Pb and 2 Ce, and corners with 8 Pb.", "No moments survive from a start with parallel spins.", "The band gap is indirect, from the zone-boundary point k = (0, 0, 0.5) to a point near k = (0.28, 0, 0). The least direct gap lies at the zone-boundary point k = (0, 0, 0.5). Here k is in the reciprocal axes of the conventional cell.", "Spin–orbit coupling changes the gap by at most a third, and on average narrows the direct gaps by under a third of the least one, so the bands are taken not to be inverted by it.", "Spin–orbit coupling narrows the gap in r²SCAN+rVV10 little, if at all. In our tests on such compounds of Pb, Bi or Po, that gap was typically 20 to 30% narrower than HSE06's, which may itself be too wide.", "Its Ce comes out tetravalent, with no moment, which is doubtful in a compound without N, O, F or Cl: in our tests Ce was trivalent in all 30 such compounds that had a gap and a measured structure, though most of their formulas ask for that. So the real crystal, if it exists, may have moments on Ce, and then a narrower gap or none, whatever the method's usual error."]}, "run_times": {"relaxation_and_ground_state": ["The learned potential PET-MAD, first guess at the structure, which DFT may not use (14 atoms): 14 s on 4 vCPUs (AMD EPYC).", "r²SCAN+rVV10 single point, 3 runs (14 atoms): from 11 s (30 k-points) to 27 s (24 k-points, spin-polarised) on 4 vCPUs (Intel Xeon), summing to 63 s.", "r²SCAN+rVV10 single point, 2 runs (14 atoms, 128 k-points): 8 to 21 s each on 16 vCPUs.", "r²SCAN+rVV10 relaxation, 3 runs (14 atoms): from 9 s (135 k-points, 2 steps) to 29 s (60 k-points, 7 steps) on 16 vCPUs, summing to 50 s.", "r²SCAN+rVV10 relaxation (14 atoms, 24 k-points, 3 steps): 21 s on 4 vCPUs (Intel Xeon).", "r²SCAN+rVV10 single point with band energies, 2 runs (14 atoms, 60 k-points): 14 s (bands at 19 k-points) and 20 s (bands at 102 k-points) on 16 vCPUs (Intel Xeon).", "r²SCAN+rVV10+SOC single point with band energies, 2 runs (14 atoms, 30 k-points): 17 s (bands at 12 k-points) and 20 s (with a search for the band edges over many further k-points) on 16 vCPUs (Intel Xeon).", "Together these used 47 vCPU-minutes."]}}